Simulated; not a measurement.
{"formula": "Rb3Y3HfS8", "space_group": "R-3m", "property": "orbital make-up of the electronic states", "method": {"name": "r²SCAN+rVV10, with Löwdin's projections of the states", "program": "our DFT code", "known_error": "In our tests on 61 crystals, our DFT code and VASP agreed within 0.05 eV on a centre and 1 point on a share nine times in ten, but another choice of orbitals often changes a share by 10 to 60% of itself, and typically moves a centre by 0.1 eV, or by 0.3 for an early metal's d and 0.7 for a metal's p."}, "notes": ["Our DFT code projects the states on free atoms' orbitals, made orthogonal by Löwdin's method, and our own script averages over energy, so counts and shares are approximate.", "A shell's centre is the mean energy of the middle 80% of its filled states, over all its element's atoms, and its marks are the means around their 10% and 90% points. Its count includes its share of the bonds, so a formally empty shell has one too.", "Energies are from the valence-band top, and states are counted down to −17 eV. A shell may have gaps between its marks, so its centre is a mean and needn't be a level. Weight in a distant band can pull a mark far out, and the centre too.", "The shares of the highest filled and the lowest empty state are means over any states that are degenerate with them. Those within 0.3 eV can differ, since a flatter band nearby can outweigh that state.", "The rest of the states lies in shells that aren't named, such as most elements' outer s, or in no orbital, as between the atoms. Most metals' empty p shells aren't projected on, so their neighbours' counts and shares take in part of that weight.", "The d shell of Y is wide enough to take in part of the neighbours' states, so its weight in the filled states can be too high.", "These states are calculated without spin–orbit coupling, which would split Hf 5d and Rb 4p.", "The remaining notes are on the crystal's structure and ground state.", "The gap in r²SCAN+rVV10 is typically 20 to 30% too narrow, by our tests."], "values": {"filled_shells": {"Rb 4p": {"electrons_per_atom": 6.0, "centre_eV": -10.14, "lower_mark_eV": -10.7, "upper_mark_eV": -9.9}, "Y 4d": {"electrons_per_atom": 1.7, "centre_eV": null, "lower_mark_eV": null, "upper_mark_eV": -1.1}, "Hf 5d": {"electrons_per_atom": 2.5, "centre_eV": null, "lower_mark_eV": null, "upper_mark_eV": -1.6}, "S 3p": {"electrons_per_atom": 4.9, "centre_eV": -1.61, "lower_mark_eV": -2.8, "upper_mark_eV": -0.5}}, "shares_within_0.3_eV_of_the_valence_band_top_percent": {"S 3p": 95, "Y 4d": 2, "Hf 5d": 1, "the rest": 2}, "shares_within_0.3_eV_of_the_conduction_band_bottom_percent": {"Y 4d": 43, "Hf 5d": 33, "S 3p": 12, "the rest": 12}, "shares_of_the_highest_filled_state_percent": {"S 3p": 99, "the rest": 1}, "shares_of_the_lowest_empty_state_percent": {"Y 4d": 45, "Hf 5d": 31, "S 3p": 10, "the rest": 14}}, "structure": {"cell": {"a": 7.887, "c": 23.224}, "sites": [["Rb", "9d", 0.5, 0, 0.5], ["Y", "9e", 0.5, 0, 0], ["Hf", "3a", 0, 0, 0], ["S", "6c", 0, 0, 0.269], ["S", "18h", 0.1572, 0.8428, 0.0618]], "relaxed_in": "r²SCAN+rVV10", "starting_structure": "a calculated one from the Alexandria database"}, "ground_state": {"method": "r²SCAN+rVV10", "program": "our DFT code", "energy_above_hull_meV_per_atom": 3, "magnetic_order": "none"}, "notes_on_the_results": {"notes": ["Part of Y 4d lies far down, among the s bands, which pull its lower mark down to −11.3 eV, and can pull its centre too, which comes out at −2.99 eV, so neither is given as a value.", "Part of Hf 5d lies far down, among the s bands, which pull its lower mark down to −10.8 eV, and can pull its centre too, which comes out at −3.09 eV, so neither is given as a value.", "The highest energy at which Rb 4p holds most of the states is −9.72 eV, and the next band begins 6.00 eV above that."]}, "run_times": {"this_property": ["Our DFT code, r²SCAN+rVV10 single point with density of states (15 atoms, 4×4×4 k-mesh, 9×9×9 k-mesh for the density of states): 16 s on 16 vCPUs (AMD EPYC)."]}}